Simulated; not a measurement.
{"formula": "Na2Lu2B2TeO10", "space_group": "P2_1/c", "property": "elastic stiffness", "method": {"name": "r²SCAN, from the stresses under strains of about 1% with the atoms relaxed, at 0 K", "program": "dft", "known_error": "In our tests of r²SCAN on semiconductors and insulators without moments, the bulk modulus was typically 6% from the measured one (167 crystals), and the shear modulus 4%, mostly too high (57)."}, "notes": ["The constants are the independent ones, in Voigt's notation, with x along a and y in the plane of a and b.", "The first three moduli are a polycrystal's, as Hill's means of Reuss's and Voigt's bounds, and they give the sound speeds and the Debye temperature. The hydrostatic bulk modulus is a single crystal's, in the limit of zero pressure. The minimum conductivity is Cahill's estimate of what vibrations alone would carry in the same solid fully disordered, at high temperature, and isn't the crystal's.", "An elastically stable crystal can still have unstable vibrations.", "The values leave out spin–orbit coupling.", "The remaining notes are on the crystal's structure and ground state.", "The gap in r²SCAN is typically 20 to 30% too narrow, by our tests."], "structure": {"cell": {"a": 6.245, "b": 9.818, "c": 6.652, "beta": 103.54}, "sites": [["Na", "4e", 0.4158, 0.1109, 0.8307], ["Lu", "4e", 0.1265, 0.6663, 0.0225], ["B", "4e", 0.3378, 0.1, 0.3727], ["Te", "2a", 0, 0, 0], ["O", "4e", 0.0041, 0.1519, 0.8211], ["O", "4e", 0.1628, 0.6166, 0.3623], ["O", "4e", 0.1964, 0.0612, 0.4911], ["O", "4e", 0.2919, 0.063, 0.1616], ["O", "4e", 0.4774, 0.6718, 0.0516]], "relaxed_in": "r²SCAN", "starting_structure": "a measured one from the Crystallography Open Database"}, "values": {"bulk_modulus_GPa": 115, "shear_modulus_GPa": 52.1, "young_modulus_GPa": 136, "poisson_ratio": 0.3, "elastically_stable": true, "elastic_constants_GPa": {"C11": 186, "C12": 88.5, "C13": 65.3, "C22": 199, "C23": 68.9, "C33": 212, "C44": 47.7, "C55": 48.5, "C66": 51.5, "C15": -2.8, "C25": 9.9, "C35": -33.7, "C46": 3.9}, "density_g_per_cm3": 5.91, "hydrostatic_bulk_modulus_GPa": 114, "bulk_modulus_bounds_GPa": [114, 116], "shear_modulus_bounds_GPa": [49.6, 54.5], "universal_anisotropy_index": 0.51, "bulk_over_shear_modulus": 2.2, "young_moduli_along_x_y_z_GPa": [140, 142, 153], "linear_compressibilities_along_x_y_z_per_TPa": [3.09, 2.41, 3.3], "longitudinal_sound_speed_km_per_s": 5.58, "transverse_sound_speed_km_per_s": 2.97, "mean_sound_speed_km_per_s": 3.32, "debye_temperature_K": 436, "minimum_lattice_thermal_conductivity_W_per_m_K": 1.2}, "ground_state": {"method": "r²SCAN", "program": "dft", "energy_above_hull_meV_per_atom": 0, "magnetic_order": "none"}, "run_times": {"this_property": ["r²SCAN relaxation in a fixed cell for the elastic constants, 9 runs (34 atoms, 48 k-points): from 68 s (6 steps) to 1.9 min (3 steps) on 4 vCPUs, summing to 14 min."]}}